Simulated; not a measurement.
{"formula": "PbO2", "space_group": "Pa-3", "property": "lattice thermal conductivity", "of": {"temperature_K": 300}, "method": {"name": "the phonons' Boltzmann equation with three-phonon, four-phonon and isotope scattering but none by electrons, and wave-like tunnelling between branches, on forces from r²SCAN", "program": "The DFT code, phono3py 4.13 and FourPhonon 1.3, with our own scripts for the force constants", "known_error": "In our test of r²SCAN near 300 K on 44 crystals that are bonded in three dimensions, it lay typically 13% above single crystals' measured values and 50% above polycrystals', and one in ten was off by a factor of 2. None of those was a metal or a magnet, or held hydrogen."}, "notes": ["The conductivity is a mean over directions, for the perfect lattice as it is at 0 K, whether or not that survives to this temperature.", "The force constants were fitted to the forces in 62 randomly displaced supercells, without the long-range forces of Born charges, which need a gap.", "In r²SCAN the crystal has no gap, or one of under 0.1 eV. Heat that electrons carry, which is most of a good metal's, is left out, and so is their scattering of phonons. In our test, InAs, InSb and black phosphorus, whose calculated gaps are under 0.1 eV, came within 13% of their measured conductivities. Cu, TiC and θ-TaN came within 15% of the lattice's part in published calculations that have that scattering, but W was 4 times as high. Al was about 2 to 3.5 times as high as published even without it. TiN, HfN, TaC and NbC, which were checked for their high values, were 4 to 9 times as high as published lattice parts.", "The strongest bonds set the cubic forces' share, which says little of a loosely held atom.", "The carriers' medians are weighted by the heat that each mode carries, and that of the free path needn't be the product of the other two. These medians follow whichever modes still carry the heat, so more scattering can raise them.", "Branches are counted from the lowest at each wavevector.", "The phonons' mesh has 729 wavevectors, and a listed mode's share of the heat is that of all its equivalent wavevectors together. The modes nearest Γ also stand for the longer waves that the mesh misses, so their shares, and those of the lowest frequencies, depend on the mesh. The four-phonon rates are sampled at random, so the lifetime and share of a mode that is scattered mostly that way can be far off.", "Tunnelling between branches is in the conductivity, and is left out of the shares of the heat and of the medians. Tunnelling isn't calculated again for any figure in grains, with one isotope or without four-phonon scattering.", "The grains' walls are taken to scatter every phonon.", "The heat capacity and the diffusivity too are the vibrations' alone.", "The supercells' electrons are smeared by 0.2 eV, which weakens any anomaly that comes from the Fermi surface.", "Wavevectors q are in the reciprocal axes of the conventional cell.", "The vibrations are calculated without spin–orbit coupling, which can shift them with such heavy atoms."], "caution": "The crystal's structure or ground state is in some doubt; see the notes after the results.", "values": {"conductivity_W_per_m_K": 4.8, "isotopically_pure_conductivity_W_per_m_K": 4.8, "conductivity_in_100_nm_grains_W_per_m_K": 4.1, "lattice_thermal_diffusivity_mm2_per_s": 1.8, "isochoric_heat_capacity_MJ_per_m3_K": 2.64, "heat_carriers": {"median_free_path_nm": 8.4, "median_speed_km_per_s": 2.1, "median_lifetime_ps": 4.6, "percent_of_heat_capacity_that_carries_half_the_heat": 5.5}, "frequency_below_which_heat_is_carried_cm-1": {"50%": 71, "90%": 182}, "percent_of_heat_by_frequency_cm-1": {"0 to 50": 29, "50 to 100": 36, "100 to 150": 17, "150 to 200": 8, "200 to 250": 2, "250 to 300": 1, "300 to 350": 0, "350 to 400": 1, "over 400": 5}, "percent_of_heat_by_branch": {"1": 13, "2": 22, "3": 11, "4": 6, "5": 5, "6": 8, "7 to 36": 35}, "modes_that_carry_the_most_heat": [{"branch": 2, "at": "q = (1/9, 0, 0)", "equivalent_wavevectors": 6, "frequency_cm-1": 19, "speed_km_per_s": 2.7, "lifetime_ps": 62, "percent_of_heat": 4.1}, {"branch": 2, "at": "q = (1/9, 1/9, 0)", "equivalent_wavevectors": 12, "frequency_cm-1": 26, "speed_km_per_s": 2.6, "lifetime_ps": 32, "percent_of_heat": 3.5}, {"branch": 3, "at": "q = (1/9, 0, 0)", "equivalent_wavevectors": 6, "frequency_cm-1": 30, "speed_km_per_s": 4.0, "lifetime_ps": 20, "percent_of_heat": 2.9}, {"branch": 1, "at": "q = (1/9, 0, 0)", "equivalent_wavevectors": 6, "frequency_cm-1": 18, "speed_km_per_s": 2.3, "lifetime_ps": 40, "percent_of_heat": 2.0}, {"branch": 2, "at": "q = (2/9, 1/9, 1/9)", "equivalent_wavevectors": 24, "frequency_cm-1": 39, "speed_km_per_s": 2.4, "lifetime_ps": 12, "percent_of_heat": 1.7}, {"branch": 6, "at": "q = (2/9, 1/9, 1/9)", "equivalent_wavevectors": 24, "frequency_cm-1": 86, "speed_km_per_s": 3.6, "lifetime_ps": 4.7, "percent_of_heat": 1.6}, {"branch": 2, "at": "q = (2/9, 0, 1/9)", "equivalent_wavevectors": 12, "frequency_cm-1": 41, "speed_km_per_s": 2.6, "lifetime_ps": 16, "percent_of_heat": 1.3}, {"branch": 3, "at": "q = (1/9, 1/9, 0)", "equivalent_wavevectors": 12, "frequency_cm-1": 44, "speed_km_per_s": 3.6, "lifetime_ps": 6.6, "percent_of_heat": 1.3}], "heat_capacity_weighted_anharmonic_linewidth_percent_of_frequency": 2.8, "cubic_forces_at_classical_thermal_displacements_percent_of_harmonic": 17, "four_phonon_percent_of_heat_carrying_phonons_scattering": 16, "tunnelling_percent_of_conductivity": 8}, "structure": {"cell": {"a": 5.367}, "sites": [["Pb", "4a", 0, 0, 0], ["O", "8c", 0.3369, 0.3369, 0.3369]], "relaxed_in": "r²SCAN", "starting_structure": "a calculated one from the Materials Cloud three-dimensional crystals database, as copied in the data set Massive Atomic Diversity"}, "ground_state": {"method": "r²SCAN", "program": "dft", "energy_above_hull_meV_per_atom": 35, "magnetic_order": "none"}, "notes_on_the_results": {"notes": ["The conductivity would be 19% higher without four-phonon scattering, and 1% higher in the relaxation-time approximation.", "Our own correction for the longest sound waves, which phono3py's mesh samples poorly, gives 6% of the conductivity.", "A separate calculation of its harmonic spectrum, by frozen waves, found no imaginary mode at its own wavevectors.", "The remaining notes are on the crystal's structure and ground state.", "The crystal lies 35 meV per atom above another structure of this formula, a measured one (COD 9014175) in space group P4_2/mnm.", "The ground state's bands, in r²SCAN, touch or overlap only slightly, and that functional can close a real gap."]}, "run_times": {"this_property": ["Drawing of randomly displaced supercells: 1 s on 4 vCPUs (AMD EPYC).", "r²SCAN single point, 66 runs: from 35 s (48 atoms, 30 k-points) to 5.2 min (60 atoms, 24 k-points) on 4 vCPUs, summing to 1.7 h.", "phono3py and FourPhonon, phonon Boltzmann transport with three-phonon scattering and randomly sampled four-phonon processes, after a fit of force constants to given forces (12 atoms, 729 three-phonon q-points): 81 s on 16 vCPUs (AMD EPYC).", "Together these used 7.3 vCPU-hours."]}}